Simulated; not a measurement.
{"material": "amorphous SiO₂/largely crystalline HfO₂ with an oxide layer of 75% Nb and 25% Y", "family": "dipole layers between amorphous silica and largely crystalline hafnia", "design": {"dopant": "Y", "codopant": "Nb", "share": 75}, "added_cations_1e14_per_cm2": {"Nb": 5.44, "Y": 1.81}, "method": "Learned potentials made this structure. NEP89 quenched the two films, and PET-MAD relaxed them, and then, with every mass set to 25 u, melted the middle of the stack at 5000 K, held it at 3200 K for 4.5 ps, cooled it to 1400 K in 9 ps and then to 100 K, and relaxed it. r²SCAN at 500 eV (PAW, Γ point, dipole correction) then relaxed it for up to 12 steps, towards 0.12 eV/Å. Atoms tagged 0 stayed where the potentials put them, and those tagged 2 moved as one body. The undoped stacks' and crystalline oxides' values were calculated beforehand in the DFT code, with the same PAW files. A threshold shift is the vacuum step of a blank, which is the same stack with a layer of HfO₂, less this stack's.", "check_against_measurements": "This method missed its check: for six elements, differences between mean shifts were 0.32 V off, where 0.25 was allowed and predicting no change gives 0.44. That supports a large change's direction, and not its size. The other quantities are unchecked. No measured shift was compared for Nb. Measured with Y alone, in other stacks: −0.14 V for 0.1 nm of its oxide, and −0.22 V for 0.7 nm (Zheng et al., IEEE Transactions on Electron Devices, 2022).", "limits": "There is no silicon channel, gate metal or fixed charge, and the layer was put at the interface by hand. The potentials have no explicit long-range electrostatics. PET-MAD's energies favour large dipoles more than r²SCAN's do, so it probably exaggerates differences between layers. The slab's free faces can set its gap. The melt's height is fixed by an assumed volume for each oxide, which the added thickness mostly repeats.", "note": "This is one small glass. Its step scatters from glass to glass by 0.6 to 1.2 V, depending on the layer, so only the mean of many is a prediction. A state's shares are as the DFT code divides it among the atoms, and another division would give other shares.", "zero_of_the_shifts": "The blank only adds HfO₂ to HfO₂, which should shift nothing, yet its vacuum step lies 0.26 ± 0.05 V from that of the stack with no layer, for an unknown cause. So the zero of these shifts is unsure by about that much, and those from the blank were mostly more negative than the measured ones. This layer's mean shift is negative from the blank and positive from the stack with no layer, so the calculation doesn't show which way it moves a threshold.", "threshold_shift_of_all_cells_V": {"mean": -0.268, "standard_error": 0.062, "cells": 126, "mean_from_the_stack_with_no_layer": 0.007}, "r2SCAN": {"vacuum_step_hafnia_less_silica_eV": -1.655, "slab_gap_eV": 3.574, "highest_filled_state_shares": {"O": 0.94, "Si": 0.03, "Hf": 0.01, "Nb": 0.02, "Y": 0.01}, "lowest_empty_state_shares": {"O": 0.3, "Si": 0.0, "Hf": 0.02, "Nb": 0.67, "Y": 0.01}, "threshold_shift_V": 0.552, "largest_force_left_eV_per_angstrom": 0.117, "dopants": {"Nb": {"effective_coordination_number": 4.2, "oxygen_bond_angstrom": 1.893, "share_of_its_oxygens_on_Si": 0.23, "share_of_its_oxygens_on_Hf": 0.32}, "Y": {"effective_coordination_number": 5.13, "oxygen_bond_angstrom": 2.269, "share_of_its_oxygens_on_Si": 0.31, "share_of_its_oxygens_on_Hf": 0.15}}, "Si_O_Si_bridges": 44, "oxygens_on_one_Si": 8, "O_O_bonds": 0}, "structure_from_the_learned_potentials": {"cell_angstrom": [10.5, 10.5, 30.0], "elements": "O Si O Si O O Si Si O Si O Si O O O O Si O O O O Si Si O O O Si O O O O O Si O O O O Si O O O O Si O O Si Si Si O O O Si O O Si O O O O O O Si Si O O O O O Si Si Si Si O O O O O Hf O Hf O Hf O O O O Hf O O O Hf O O O Hf Hf O O O O O Hf O O O Hf O O O O O Hf Hf Hf Hf Hf Hf O O Hf O O O O Hf Hf O Hf O O Hf O Hf O O O O Hf Hf Hf O O O O O O O O Nb Nb Nb O Y O Nb O O Nb O O O Nb O O O Y O O O O", "tags": "11000111100000111010100001100110101010001001010000001100100111111111110012121112111122121221121111122122122212211212212221221212222211112212121111111111111111111111111111", "positions_angstrom": [[0.8, 7.471, 13.234], [6.774, 2.161, 11.383], [5.775, 4.204, 5.752], [0.482, 7.724, 6.395], [7.397, 4.171, 7.762], [2.878, 3.791, 10.167], [5.816, 9.991, 11.202], [8.156, 8.632, 12.552], [6.471, 3.537, 12.117], [7.151, 4.893, 6.315], [1.87, 5.605, 8.63], [2.647, 4.184, 8.641], [4.549, 8.046, 6.653], [10.038, 4.964, 7.626], [6.888, 2.539, 9.822], [5.469, 5.913, 11.199], [6.465, 6.352, 9.971], [0.224, 9.252, 5.851], [7.732, 5.374, 10.201], [6.677, 8.81, 7.766], [5.602, 1.037, 11.696], [1.114, 0.074, 6.303], [10.056, 5.0, 5.995], [2.691, 8.866, 8.556], [0.391, 0.531, 7.671], [1.607, 4.766, 12.363], [2.669, 3.679, 11.746], [0.072, 7.45, 7.97], [1.223, 1.496, 5.522], [10.215, 6.085, 10.159], [9.034, 9.572, 11.543], [8.544, 4.627, 5.491], [2.933, 8.956, 10.193], [0.797, 4.043, 5.515], [2.343, 2.146, 11.997], [3.434, 2.932, 5.806], [6.821, 10.254, 9.943], [5.918, 7.465, 7.284], [4.088, 4.281, 7.905], [10.306, 6.548, 5.513], [4.004, 4.112, 12.548], [8.363, 1.619, 7.856], [0.286, 5.98, 8.651], [0.178, 0.876, 12.399], [2.669, 10.062, 6.356], [5.516, 4.79, 12.417], [9.507, 0.617, 8.479], [7.537, 9.067, 9.111], [5.611, 6.534, 8.576], [2.092, 7.518, 6.343], [8.942, 9.605, 8.584], [4.738, 3.371, 6.709], [8.165, 1.56, 11.978], [9.832, 1.114, 9.981], [7.131, 2.637, 8.246], [1.788, 3.089, 7.768], [9.326, 4.612, 12.164], [5.706, 2.26, 7.479], [6.842, 6.506, 6.347], [4.696, 9.411, 15.213], [4.478, 9.274, 10.622], [9.388, 0.649, 11.46], [8.983, 9.869, 15.411], [7.306, 7.766, 10.021], [3.519, 10.403, 19.095], [2.459, 7.558, 10.886], [2.327, 0.16, 13.599], [2.08, 10.181, 10.893], [1.765, 0.654, 12.144], [8.965, 5.808, 11.203], [1.808, 2.898, 6.131], [3.081, 8.616, 6.991], [9.038, 10.485, 20.846], [2.049, 8.996, 24.505], [9.34, 2.432, 20.188], [5.549, 8.994, 24.501], [2.041, 7.927, 20.188], [0.407, 6.624, 20.202], [5.611, 5.531, 20.762], [3.8, 2.596, 24.067], [7.446, 0.218, 18.813], [3.562, 1.355, 20.363], [2.58, 5.9, 14.817], [1.715, 2.369, 19.769], [3.802, 4.066, 22.676], [7.302, 4.065, 22.685], [5.615, 4.392, 18.826], [2.058, 6.553, 24.45], [3.89, 5.531, 18.846], [0.299, 4.069, 22.689], [7.299, 2.592, 24.072], [7.084, 8.223, 18.786], [6.91, 3.158, 19.774], [9.049, 6.552, 24.457], [3.874, 6.954, 20.314], [0.308, 0.975, 20.326], [4.073, 8.135, 18.503], [9.265, 7.79, 20.003], [2.13, 5.375, 20.795], [2.053, 3.744, 24.497], [7.304, 1.34, 22.486], [5.512, 9.53, 19.071], [3.808, 6.594, 22.491], [0.292, 1.343, 22.491], [8.555, 3.086, 17.485], [5.552, 5.183, 22.973], [0.297, 9.314, 22.691], [7.302, 6.592, 22.495], [0.266, 4.86, 19.04], [3.798, 9.314, 22.685], [9.048, 3.743, 24.505], [8.858, 4.119, 19.195], [2.308, 4.191, 19.117], [3.801, 7.845, 24.078], [2.211, 9.0, 18.216], [0.299, 7.848, 24.085], [9.05, 5.184, 22.981], [2.002, 0.17, 20.998], [5.551, 1.3, 24.437], [7.3, 7.844, 24.081], [3.798, 1.339, 22.485], [5.5, 8.139, 20.682], [7.302, 9.312, 22.687], [5.551, 6.55, 24.451], [8.862, 9.281, 18.666], [0.298, 2.596, 24.075], [4.109, 3.047, 19.392], [5.55, 10.428, 22.968], [0.302, 6.595, 22.499], [9.048, 8.995, 24.509], [2.048, 10.431, 22.974], [5.547, 3.742, 24.498], [7.278, 6.857, 20.333], [7.371, 5.521, 18.78], [5.324, 0.484, 17.472], [8.98, 5.43, 20.863], [2.048, 1.304, 24.442], [9.048, 10.432, 22.975], [7.499, 1.394, 20.404], [2.053, 5.185, 22.975], [5.55, 0.471, 20.692], [9.046, 1.301, 24.448], [4.864, 6.428, 16.099], [3.274, 2.131, 15.45], [5.713, 5.275, 13.907], [2.186, 4.548, 17.102], [0.056, 10.282, 15.254], [6.576, 9.06, 12.308], [1.547, 0.936, 15.184], [1.407, 6.138, 16.468], [7.472, 2.533, 16.047], [8.485, 9.056, 14.092], [4.392, 4.285, 15.296], [5.883, 3.697, 16.927], [2.186, 6.697, 12.599], [0.657, 2.504, 14.957], [0.928, 7.195, 18.088], [3.938, 7.637, 15.182], [10.382, 5.702, 15.649], [2.493, 0.065, 16.659], [8.188, 0.772, 15.701], [4.553, 0.701, 15.869], [8.54, 7.091, 12.189], [8.925, 8.961, 16.74], [0.359, 10.092, 18.799], [10.13, 4.212, 14.022], [3.768, 7.544, 13.288], [5.798, 1.857, 15.073], [8.185, 3.521, 14.771], [2.38, 7.986, 16.286]]}, "structure_after_r2SCAN": {"cell_angstrom": [10.5, 10.5, 30.0], "elements": "O Si O Si O O Si Si O Si O Si O O O O Si O O O O Si Si O O O Si O O O O O Si O O O O Si O O O O Si O O Si Si Si O O O Si O O Si O O O O O O Si Si O O O O O Si Si Si Si O O O O O Hf O Hf O Hf O O O O Hf O O O Hf O O O Hf Hf O O O O O Hf O O O Hf O O O O O Hf Hf Hf Hf Hf Hf O O Hf O O O O Hf Hf O Hf O O Hf O Hf O O O O Hf Hf Hf O O O O O O O O Nb Nb Nb O Y O Nb O O Nb O O O Nb O O O Y O O O O", "tags": "11000111100000111010100001100110101010001001010000001100100111111111110012121112111122121221121111122122122212211212212221221212222211112212121111111111111111111111111111", "positions_angstrom": [[0.851, 7.469, 13.245], [6.778, 2.142, 11.379], [5.775, 4.204, 5.752], [0.482, 7.724, 6.395], [7.397, 4.171, 7.762], [2.9, 3.796, 10.162], [5.823, 9.975, 11.201], [8.188, 8.612, 12.521], [6.45, 3.517, 12.101], [7.151, 4.893, 6.315], [1.87, 5.605, 8.63], [2.647, 4.184, 8.641], [4.549, 8.046, 6.653], [10.038, 4.964, 7.626], [6.888, 2.526, 9.819], [5.478, 5.909, 11.173], [6.477, 6.353, 9.957], [0.224, 9.252, 5.851], [7.738, 5.37, 10.181], [6.677, 8.81, 7.766], [5.609, 1.018, 11.698], [1.114, 0.074, 6.303], [10.056, 5.0, 5.995], [2.691, 8.866, 8.556], [0.391, 0.531, 7.671], [1.594, 4.749, 12.348], [2.68, 3.691, 11.737], [0.072, 7.45, 7.97], [1.223, 1.496, 5.522], [10.223, 6.078, 10.156], [9.062, 9.566, 11.52], [8.544, 4.627, 5.491], [2.939, 8.96, 10.183], [0.797, 4.043, 5.515], [2.37, 2.158, 11.989], [3.434, 2.932, 5.806], [6.82, 10.249, 9.94], [5.918, 7.465, 7.284], [4.088, 4.281, 7.905], [10.306, 6.548, 5.513], [4.007, 4.153, 12.539], [8.363, 1.619, 7.856], [0.286, 5.98, 8.651], [0.206, 0.888, 12.373], [2.669, 10.062, 6.356], [5.533, 4.797, 12.388], [9.507, 0.617, 8.479], [7.537, 9.067, 9.111], [5.611, 6.534, 8.576], [2.092, 7.518, 6.343], [8.942, 9.605, 8.584], [4.738, 3.371, 6.709], [8.172, 1.543, 11.971], [9.836, 1.122, 9.973], [7.131, 2.637, 8.246], [1.788, 3.089, 7.768], [9.325, 4.565, 12.116], [5.706, 2.26, 7.479], [6.842, 6.506, 6.347], [4.844, 9.366, 15.182], [4.487, 9.261, 10.619], [9.404, 0.646, 11.449], [9.087, 9.84, 15.342], [7.32, 7.761, 10.012], [3.689, 10.37, 18.979], [2.452, 7.578, 10.885], [2.389, 0.144, 13.531], [2.096, 10.212, 10.84], [1.792, 0.664, 12.104], [8.973, 5.786, 11.185], [1.808, 2.898, 6.131], [3.081, 8.616, 6.991], [9.209, 10.472, 20.695], [2.22, 8.984, 24.36], [9.508, 2.415, 20.021], [5.72, 8.982, 24.356], [2.204, 7.904, 20.076], [0.569, 6.598, 20.066], [5.778, 5.52, 20.63], [3.971, 2.585, 23.922], [7.607, 0.209, 18.676], [3.734, 1.334, 20.221], [2.651, 5.902, 14.714], [1.891, 2.326, 19.57], [3.973, 4.054, 22.532], [7.472, 4.053, 22.54], [5.772, 4.38, 18.707], [2.229, 6.541, 24.305], [4.05, 5.516, 18.726], [0.47, 4.057, 22.544], [7.47, 2.58, 23.927], [7.256, 8.209, 18.676], [7.08, 3.154, 19.655], [9.22, 6.54, 24.312], [4.037, 6.944, 20.179], [0.486, 0.973, 20.182], [4.231, 8.116, 18.367], [9.428, 7.773, 19.913], [2.282, 5.343, 20.659], [2.224, 3.733, 24.352], [7.474, 1.328, 22.341], [5.675, 9.509, 18.941], [3.979, 6.582, 22.346], [0.463, 1.331, 22.346], [8.665, 3.062, 17.347], [5.723, 5.172, 22.828], [0.468, 9.303, 22.547], [7.473, 6.581, 22.35], [0.432, 4.842, 18.878], [3.969, 9.302, 22.54], [9.218, 3.732, 24.36], [9.02, 4.1, 19.033], [2.477, 4.169, 18.981], [3.972, 7.834, 23.933], [2.362, 8.987, 18.096], [0.47, 7.836, 23.94], [9.22, 5.173, 22.836], [2.17, 0.166, 20.86], [5.722, 1.289, 24.292], [7.471, 7.833, 23.936], [3.969, 1.328, 22.341], [5.658, 8.132, 20.549], [7.473, 9.3, 22.542], [5.722, 6.538, 24.306], [9.029, 9.276, 18.589], [0.469, 2.585, 23.93], [4.274, 3.039, 19.278], [5.721, 10.416, 22.823], [0.472, 6.583, 22.355], [9.218, 8.984, 24.364], [2.219, 10.42, 22.829], [5.718, 3.73, 24.353], [7.452, 6.831, 20.193], [7.53, 5.508, 18.638], [5.469, 0.524, 17.369], [9.148, 5.398, 20.716], [2.219, 1.293, 24.297], [9.219, 10.42, 22.83], [7.666, 1.388, 20.257], [2.224, 5.173, 22.83], [5.72, 0.456, 20.552], [9.217, 1.29, 24.303], [4.915, 6.371, 16.061], [3.357, 2.11, 15.373], [5.757, 5.298, 13.864], [2.376, 4.535, 16.971], [0.15, 10.282, 15.176], [6.607, 9.045, 12.293], [1.635, 0.944, 15.116], [1.522, 6.118, 16.381], [7.553, 2.489, 15.929], [8.55, 9.012, 14.054], [4.454, 4.242, 15.233], [5.994, 3.673, 16.821], [2.222, 6.69, 12.592], [0.753, 2.512, 14.893], [1.067, 7.194, 17.993], [4.063, 7.607, 15.112], [10.479, 5.666, 15.614], [2.636, 0.05, 16.565], [8.256, 0.722, 15.604], [4.646, 0.673, 15.786], [8.563, 7.069, 12.168], [9.073, 8.936, 16.671], [0.528, 10.08, 18.674], [10.196, 4.213, 13.955], [3.822, 7.557, 13.225], [5.858, 1.861, 14.972], [8.255, 3.466, 14.646], [2.484, 7.967, 16.181]]}, "run_times": ["melt and quench of 2 cells with the learned potential PET-MAD, 64 runs (170 atoms): 3,307 to 7,091 s each on 4 vCPUs (AMD EPYC, Intel Xeon).", "r²SCAN relaxation, 127 runs (170 atoms): 112 to 1,051 s each on 16 vCPUs (AMD EPYC, Intel Xeon).", "HSE06 single point, 4 runs (170 atoms): 429 to 949 s each on 16 vCPUs (AMD EPYC, Intel Xeon)."]}